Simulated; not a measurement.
{"formula": "CaPtSi", "space_group": "P2_1/c", "property": "optical response and colour of a metal", "method": {"name": "r²SCAN", "program": "dft", "known_error": "In our tests on 21 metals, its reflectance near 633 nm missed the measured one by 4 percentage points in the median, but by 19 to 28 in copper, TiN and AuAl₂, and in an earlier test by 38 in VN."}, "notes": ["The spectrum is that of independent particles, without local fields or spin–orbit coupling. The free electrons' damping isn't calculated, but taken as 0.1 eV. The transitions between bands are smeared by 0.1 eV, and their lifetimes, which would smooth peaks and dips, are left out.", "A reflectance is a flat surface's at normal incidence, and the colour is that of its mirror reflection in daylight. They and ε are means over polarisations. The film is free-standing and has that mean ε, and the sunlight is AM1.5G. The sphere is far smaller than the wavelength, and a value for a range is a mean over photon energy.", "The lowest plasmon is taken as the first energy at which ε₁ rises through zero with an ε₂ under 2, or under 5 if that zero is sharp. The strongest peak of energy loss can lie far higher. Over 8 eV ε₁ often grazes zero, so the plasmon can be many eV wide, and another zero could have counted. Its energy hasn't been tested against measurement.", "The remaining notes are on the crystal's structure and ground state.", "A real form can lie above another if it is made at high pressure or temperature. DFT can also misrank two forms, as r²SCAN puts rutile above anatase, and hcp Co above bcc."], "values": {"unscreened_plasma_energy_of_free_electrons_eV": 2.68, "least_unscreened_plasma_energy_over_polarisations_eV": 2.04, "polarisation_of_plasmon_and_onset": "in the direction in which the crystal conducts best", "lowest_plasmon_eV": 14.53, "interband_onset_eV": null, "reflectance_percent": {"450 nm": 49, "550 nm": 50, "633 nm": 55, "650 nm": 55}, "permittivity_at_633_nm": {"ε1": -1.8, "ε2": 19}, "interband_ε2": {"0.5 eV": 20, "0.75 eV": 21, "1 eV": 24, "1.25 eV": 28, "1.5 eV": 29, "2 eV": 18, "3 eV": 10, "5 eV": 6.4}, "plasmonic_quality_−ε1/ε2_at_633_nm": 0.1, "colour_CIELAB": {"L*": 76, "a*": 3, "b*": 2, "C*": 3}, "sunlight_absorbed_by_an_opaque_piece_percent": 47, "daylight_through_a_10_nm_film_percent": 28, "width_of_hyperbolic_range_eV": 0.0, "absorption_of_a_small_sphere_in_water_um2_per_um3": {"400 to 700 nm": 19, "700 to 1350 nm": 4.3}, "mean_interband_ε2_from_800_to_2500_nm": 25}, "structure": {"cell": {"a": 5.935, "b": 5.9, "c": 7.699, "beta": 117.79}, "sites": [["Ca", "4e", 0.2039, 0.1299, 0.3868], ["Pt", "4e", 0.3759, 0.6078, 0.3095], ["Si", "4e", 0.2381, 0.6221, 0.5556]], "relaxed_in": "r²SCAN", "starting_structure": "a calculated one from the Materials Project"}, "ground_state": {"method": "r²SCAN", "program": "dft", "energy_above_hull_meV_per_atom": 23, "magnetic_order": "none"}, "notes_on_the_results": {"notes": ["The free electrons' plasma energy is 2.68 eV (3.0 at 15° from a, 2.9 along b and 2.0 at 43° from c). The plasmon is given for light polarised in the direction in which the crystal conducts best. That polarisation's ε₁ first rises through zero at 0.54 eV, but with an ε₂ of 22 that is too damped to count as a plasmon. The lowest zero that is sharp, or has little loss, is the plasmon at 14.53 eV.", "Up to 8 eV, the mean ε₂ of the transitions between bands has a local peak of 30 at 1.4 eV. For light polarised in the direction in which the crystal conducts best, the ε₂ of the transitions between bands is already over 1 at 0.3 eV, the lowest energy that is looked at, so no onset is given. A clear window, in which it stays under 1 just above the plasmon, is looked for only where the plasmon lies under 5 eV.", "At 633 nm, by axis, ε is −4.8 + 18i along b, −3.6 + 19i at 18° from a and 2.9 + 19i at 46° from c. Depending on the polarisation, the reflectance runs from 50 to 58%, a contrast of 8 points.", "The absorption of a small sphere of it in water has no strong, clear peak between 0.5 and 5 eV, but rises to 62 μm² per μm³ by 5 eV. The sphere's plasmon needs ε₁ near −3.5 and a small ε₂.", "From 4.59 eV to 6.92 eV, ε₁ is negative for one polarisation and positive for another, and that is the widest of several such stretches. But to count as hyperbolic it has to be larger in size than ε₂ in both, and no such range is 0.05 eV wide. Within that stretch it comes nearest at 5.92 eV, where ε is −0.80 + 6.2i at 16° from c and 0.65 + 5.2i along b.", "The remaining notes are on the crystal's structure and ground state.", "The crystal lies 23 meV per atom above another structure of this formula, one from the Materials Project in space group P2_13."]}, "run_times": {"this_property": ["r²SCAN single point with independent-particle optics (12 atoms, 240 k-points, 109 empty bands): 31 min on 16 vCPUs (AMD EPYC)."]}}